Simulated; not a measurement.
{"formula": "AgOCN", "space_group": "P2_1/m", "property": "orbital make-up of the electronic states", "method": {"name": "r²SCAN+rVV10, with Löwdin's projections of the states", "program": "our DFT code", "known_error": "In our tests on 61 crystals, our DFT code and VASP agreed within 0.05 eV on a centre and 1 point on a share nine times in ten, but another choice of orbitals often changes a share by 10 to 60% of itself, and typically moves a centre by 0.1 eV, or by 0.3 for an early metal's d and 0.7 for a metal's p."}, "notes": ["Our DFT code projects the states on free atoms' orbitals, made orthogonal by Löwdin's method, and our own script averages over energy, so counts and shares are approximate.", "A shell's centre is the mean energy of the middle 80% of its filled states, over all its element's atoms, and its marks are the means around their 10% and 90% points. Its count includes its share of the bonds, so a formally empty shell has one too.", "What a shell has below the lowest energy that is counted, as in the 2s bands of N, O and F, is left out, so its count can be short.", "Energies are from the valence-band top, and states are counted down to −12 eV. A shell may have gaps between its marks, so its centre is a mean and needn't be a level. Weight in a distant band can pull a mark far out, and the centre too.", "The shares of the highest filled and the lowest empty state are means over any states that are degenerate with them. Those within 0.3 eV can differ, since a flatter band nearby can outweigh that state.", "The remaining notes are on the crystal's structure and ground state.", "r²SCAN+rVV10 puts Cu's and Ag's filled d levels too high, so such a compound's gap is typically 0.6 to 1.1 eV too narrow, and can close."], "caution": "Some of these results are doubtful; see the notes after them.", "structure": {"cell": {"a": 3.275, "b": 6.113, "c": 5.605, "beta": 86.42}, "sites": [["Ag", "2a", 0, 0, 0], ["C", "2e", 0.3187, 0.25, 0.4239], ["O", "2e", 0.4404, 0.25, 0.6192], ["N", "2e", 0.2046, 0.25, 0.2248]], "relaxed_in": "r²SCAN+rVV10", "starting_structure": "a measured one from the Crystallography Open Database"}, "values": {"filled_shells": {"Ag 4d": {"electrons_per_atom": 9.8, "centre_eV": -2.47, "lower_mark_eV": -4.1, "upper_mark_eV": -1.1}, "C 2p": {"electrons_per_atom": 1.8, "centre_eV": -6.0, "lower_mark_eV": -7.0, "upper_mark_eV": -2.9}, "O 2p": {"electrons_per_atom": 4.6, "centre_eV": -5.25, "lower_mark_eV": -7.9, "upper_mark_eV": -1.3}, "N 2p": {"electrons_per_atom": 4.0, "centre_eV": -4.22, "lower_mark_eV": -7.6, "upper_mark_eV": -0.9}}, "shares_within_0.3_eV_of_the_valence_band_top_percent": {"Ag 4d": 46, "N 2p": 24, "O 2p": 17, "C 2p": 6, "the rest": 6}, "shares_within_0.3_eV_of_the_conduction_band_bottom_percent": {"Ag 4d": 11, "C 2p": 7, "N 2p": 4, "O 2p": 2, "the rest": 77}, "shares_of_the_highest_filled_state_percent": {"Ag 4d": 44, "N 2p": 26, "O 2p": 18, "C 2p": 7, "the rest": 4}, "shares_of_the_lowest_empty_state_percent": {"Ag 4d": 15, "N 2p": 5, "O 2p": 1, "C 2p": 1, "the rest": 79}}, "ground_state": {"method": "r²SCAN+rVV10", "program": "our DFT code", "energy_above_hull_meV_per_atom": 241, "magnetic_order": "none"}, "notes_on_the_results": {"notes": ["The rest of the states lies in shells that aren't named, such as most elements' outer s, or in no orbital, as between the atoms. At the conduction-band bottom it is so large that the named shells are a poor description. Most metals' empty p shells aren't projected on, so their neighbours' counts and shares take in part of that weight.", "The remaining notes are on the crystal's structure and ground state.", "Its volume ends 6% smaller than in the measured structure from which it began. The calculation leaves out thermal and zero-point expansion.", "Learned potentials relaxed some other structures of this formula and put them higher, and DFT didn't calculate them, so one may still be lower."]}, "run_times": {"this_property": ["Our DFT code, r²SCAN+rVV10 single point with density of states (8 atoms, 160 k-points, 1,530-point k-mesh for the density of states): 13 s on 16 vCPUs (Intel Xeon)."]}}